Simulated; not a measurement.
{"material": "amorphous SiO₂/largely crystalline HfO₂ with an oxide layer of Sm, at 10.9×10¹⁴ cations/cm²", "family": "thinner and thicker dipole layers between amorphous silica and largely crystalline hafnia", "design": {"dopant": "Sm", "codopant": null, "share": 50, "cations": 12}, "added_cations_1e14_per_cm2": {"Sm": 10.88}, "method": "Learned potentials made this structure. NEP89 quenched the two films, and PET-MAD relaxed them, and then, with every mass set to 25 u, melted the middle of the stack at 5000 K, held it at 3200 K for 4.5 ps, cooled it to 1400 K in 9 ps and then to 100 K, and relaxed it. r²SCAN in our DFT code at 500 eV (PAW, Γ point, dipole correction) then relaxed it for up to 12 steps, towards 0.12 eV/Å. Atoms tagged 0 stayed where the potentials put them, and those tagged 2 moved as one body. The undoped stacks' and crystalline oxides' values were calculated beforehand in our DFT code, with the same PAW files. A threshold shift is the vacuum step of a blank, which is the same stack with a layer of HfO₂, less this stack's. The learned potential is poor for open 4f shells, so it melted Y in place of Sm, and only the DFT relaxation tells the two apart. There Sm is trivalent, with its 4f electrons held in the core, so their levels are left out of the gap. The blank's layer has as many cations as this one. What HSE06 adds to the blank is taken from a blank with eight. No cell was tested for whether bonds still join the silica to the hafnia.", "check_against_measurements": "At this dose the method failed its check. With La, Al and Y, mean shifts from the blank were 0.37 V off, where predicting no shift gives 0.29, though the three came out in the measured order. From the stack with no layer, which wasn't the check's zero, they were 0.20 V off. The measured values were interpolated or scaled from other doses, and the other elements and quantities are unchecked at this one. No measured shift was compared for Sm.", "limits": "There is no silicon channel, gate metal or fixed charge, and the layer was put at the interface by hand. The potentials have no explicit long-range electrostatics. PET-MAD's energies favour large dipoles more than r²SCAN's do, so it probably exaggerates differences between layers. The slab's free faces can set its gap. The melt's height is fixed by an assumed volume for each oxide, which the added thickness mostly repeats.", "note": "This is one small glass. Its step scatters from glass to glass by 0.6 to 1.2 V, depending on the layer, so only the mean of many is a prediction. A state's shares are as our DFT code divides it among the atoms, and another division would give other shares.", "caution": "Some of these results are doubtful; see the notes after them.", "zero_of_the_shifts": "The blank only adds HfO₂ to HfO₂, which should shift nothing, yet its vacuum step lies 0.41 ± 0.05 V from that of the stack with no layer, for an unknown cause. So the zero of these shifts is unsure by about that much, and those from the blank were mostly more negative than the measured ones.", "threshold_shift_of_all_cells_V": {"mean": -0.687, "standard_error": 0.083, "cells": 125, "mean_from_the_stack_with_no_layer": -0.275}, "r2SCAN": {"vacuum_step_hafnia_less_silica_eV": -1.795, "slab_gap_eV": 3.728, "highest_filled_state_shares": {"O": 0.95, "Si": 0.04, "Hf": 0.0, "Sm": 0.01}, "lowest_empty_state_shares": {"O": 0.45, "Si": 0.0, "Hf": 0.31, "Sm": 0.24}, "threshold_shift_V": 0.108, "largest_force_left_eV_per_angstrom": 0.074, "dopants": {"Sm": {"effective_coordination_number": 5.51, "oxygen_bond_angstrom": 2.332, "share_of_its_oxygens_on_Si": 0.55, "share_of_its_oxygens_on_Hf": 0.41}}, "Si_O_Si_bridges": 38, "oxygens_on_one_Si": 20, "O_O_bonds": 0}, "structure_from_the_learned_potentials": {"cell_angstrom": [10.5, 10.5, 31.0], "elements": "O O O O O Si O Si O O O O Si O Si O Si O Si O O O O Si O Si Si Si O Si O O O Si O Si Si O Si Si O O Si O O Si O Si O O O O O O O Si Si O O O O Si O O O O O O Si O O Si O Hf O O O O Hf Hf O O Hf O O Hf O O Hf O Hf O O O O O Hf O Hf O O O O O O O Hf O O O Hf Hf Hf O O Hf O Hf Hf O O O Hf Hf Hf O O O O O O Hf Hf Hf O O Hf O O O O O O Hf Sm Sm Sm O Sm O Sm O Sm O Sm O O Sm O O O O O O O Sm O Sm O O Sm Sm O O", "tags": "000101110101011001100000000101101110000000101101110011000101111110111101122221211211221121212222121122221221211221121212221111222112111211111212111111111111111111111111111111", "positions_angstrom": [[1.98, 3.914, 8.259], [7.871, 2.614, 8.376], [5.545, 5.747, 6.88], [5.414, 8.443, 10.838], [4.013, 0.08, 6.3], [0.778, 9.934, 14.693], [4.291, 5.138, 11.148], [9.934, 4.849, 11.552], [9.98, 6.447, 5.499], [7.881, 2.322, 12.926], [4.756, 4.007, 8.648], [6.407, 0.756, 11.45], [0.583, 4.335, 8.988], [7.463, 9.612, 9.754], [4.146, 8.857, 11.744], [0.914, 9.46, 9.238], [7.845, 2.907, 6.761], [0.097, 3.823, 12.762], [1.985, 0.051, 9.872], [8.814, 4.104, 6.24], [8.344, 1.584, 5.926], [6.611, 7.559, 8.558], [1.002, 4.284, 5.845], [5.262, 9.753, 6.916], [1.362, 9.98, 6.724], [8.335, 0.04, 6.448], [10.143, 5.045, 6.339], [1.417, 4.32, 13.669], [5.351, 8.254, 6.293], [3.862, 7.621, 17.955], [0.656, 8.335, 14.309], [2.798, 0.661, 8.552], [9.496, 6.228, 12.176], [7.799, 0.08, 10.99], [4.515, 9.905, 12.961], [9.176, 7.733, 6.137], [5.084, 4.227, 7.079], [10.095, 8.07, 7.434], [2.203, 3.553, 6.67], [0.196, 9.522, 7.789], [6.27, 3.27, 6.511], [4.989, 9.603, 8.503], [4.7, 9.927, 14.654], [9.394, 0.018, 7.703], [8.781, 1.341, 10.53], [4.69, 3.727, 10.294], [2.123, 1.965, 6.365], [3.699, 5.803, 12.488], [8.694, 9.9, 12.16], [6.186, 3.298, 10.877], [6.756, 10.362, 6.788], [8.835, 9.25, 5.519], [3.096, 9.735, 10.853], [3.622, 7.459, 12.384], [10.26, 2.956, 9.161], [2.582, 0.539, 6.953], [6.294, 7.138, 7.01], [1.318, 1.044, 10.934], [7.734, 7.048, 6.329], [4.308, 5.431, 13.962], [8.742, 3.994, 10.802], [6.47, 2.265, 12.154], [3.424, 7.691, 19.642], [2.08, 5.571, 12.816], [1.365, 0.345, 13.501], [10.331, 5.324, 7.941], [3.638, 2.618, 10.712], [0.638, 5.029, 10.44], [8.781, 2.761, 9.712], [5.169, 2.373, 13.109], [3.7, 4.014, 6.262], [6.093, 8.818, 9.424], [9.738, 2.813, 16.751], [1.66, 7.346, 23.974], [5.158, 0.664, 25.501], [10.41, 0.977, 23.675], [5.157, 3.471, 25.439], [8.239, 0.984, 17.92], [8.661, 2.096, 23.969], [5.053, 1.034, 20.131], [1.665, 2.386, 21.783], [1.658, 0.664, 25.496], [3.378, 3.83, 21.432], [2.452, 3.087, 13.763], [5.162, 8.724, 25.447], [5.161, 7.348, 23.978], [1.568, 10.138, 21.537], [5.062, 10.084, 21.596], [3.411, 10.012, 25.073], [10.367, 10.43, 19.578], [10.412, 10.014, 25.071], [9.772, 0.088, 14.885], [3.41, 0.978, 23.681], [8.661, 5.911, 25.499], [5.156, 5.91, 25.501], [6.914, 8.756, 23.496], [1.555, 1.174, 20.092], [10.41, 6.23, 23.679], [7.941, 3.193, 17.639], [5.014, 7.612, 21.866], [1.659, 5.91, 25.494], [3.41, 6.231, 23.679], [1.656, 3.471, 25.434], [6.91, 6.232, 23.686], [1.573, 4.933, 21.532], [3.404, 3.5, 23.484], [10.408, 4.76, 25.063], [6.821, 10.408, 19.843], [10.41, 8.751, 23.493], [8.72, 4.893, 21.067], [10.345, 3.77, 21.353], [3.406, 4.76, 25.065], [5.159, 2.096, 23.972], [8.602, 2.386, 21.83], [3.247, 3.598, 16.741], [6.911, 10.014, 25.077], [5.304, 2.352, 21.714], [1.659, 2.096, 23.965], [6.916, 8.976, 21.421], [1.663, 8.722, 25.442], [8.659, 3.472, 25.438], [10.405, 3.502, 23.48], [1.682, 6.333, 20.043], [5.175, 6.344, 20.25], [10.359, 8.929, 21.331], [8.686, 7.676, 21.817], [6.908, 3.505, 23.486], [6.91, 0.981, 23.687], [8.662, 8.723, 25.451], [0.07, 7.609, 19.794], [8.678, 10.149, 21.548], [6.908, 4.761, 25.07], [6.939, 3.801, 21.304], [3.325, 9.042, 21.374], [7.842, 7.964, 17.646], [8.665, 0.665, 25.498], [8.632, 1.065, 20.112], [3.481, 2.547, 19.888], [5.151, 4.904, 21.744], [7.251, 2.61, 19.606], [1.443, 10.078, 16.175], [3.419, 8.754, 23.491], [6.758, 7.595, 20.011], [8.661, 7.35, 23.979], [9.839, 1.321, 12.771], [3.291, 0.435, 17.168], [6.708, 9.811, 17.477], [1.139, 4.974, 15.137], [1.072, 3.938, 17.208], [1.743, 7.593, 21.782], [4.68, 3.761, 18.263], [1.576, 1.618, 18.032], [2.404, 7.073, 14.964], [3.464, 5.145, 19.773], [9.071, 7.913, 13.394], [5.032, 6.472, 17.944], [7.841, 6.976, 14.705], [3.107, 1.392, 12.389], [3.726, 8.71, 15.089], [5.12, 1.398, 18.107], [10.278, 2.43, 19.881], [6.395, 4.894, 19.587], [4.512, 9.076, 17.702], [4.026, 0.886, 15.107], [6.305, 3.734, 16.6], [4.471, 3.326, 14.891], [0.572, 5.019, 19.063], [8.645, 6.542, 19.417], [8.47, 5.101, 17.715], [2.546, 7.076, 17.208], [10.242, 0.693, 17.143], [7.054, 6.35, 16.484], [6.141, 9.824, 15.351], [3.287, 10.49, 19.748]]}, "structure_after_r2SCAN": {"cell_angstrom": [10.5, 10.5, 31.0], "elements": "O O O O O Si O Si O O O O Si O Si O Si O Si O O O O Si O Si Si Si O Si O O O Si O Si Si O Si Si O O Si O O Si O Si O O O O O O O Si Si O O O O Si O O O O O O Si O O Si O Hf O O O O Hf Hf O O Hf O O Hf O O Hf O Hf O O O O O Hf O Hf O O O O O O O Hf O O O Hf Hf Hf O O Hf O Hf Hf O O O Hf Hf Hf O O O O O O Hf Hf Hf O O Hf O O O O O O Hf Sm Sm Sm O Sm O Sm O Sm O Sm O O Sm O O O O O O O Sm O Sm O O Sm Sm O O", "tags": "000101110101011001100000000101101110000000101101110011000101111110111101122221211211221121212222121122221221211221121212221111222112111211111212111111111111111111111111111111", "positions_angstrom": [[1.98, 3.914, 8.259], [7.871, 2.614, 8.376], [5.545, 5.747, 6.88], [5.397, 8.419, 10.826], [4.013, 0.08, 6.3], [0.607, 9.987, 14.683], [4.136, 5.158, 11.075], [9.855, 4.926, 11.451], [9.98, 6.447, 5.499], [7.823, 2.406, 12.856], [4.756, 4.007, 8.648], [6.312, 0.854, 11.362], [0.583, 4.335, 8.988], [7.408, 9.668, 9.702], [4.107, 8.847, 11.694], [0.914, 9.46, 9.238], [7.845, 2.907, 6.761], [-0.064, 3.875, 12.655], [1.962, 0.07, 9.85], [8.814, 4.104, 6.24], [8.344, 1.584, 5.926], [6.611, 7.559, 8.558], [1.002, 4.284, 5.845], [5.262, 9.753, 6.916], [1.362, 9.98, 6.724], [8.335, 0.04, 6.448], [10.143, 5.045, 6.339], [1.22, 4.337, 13.588], [5.351, 8.254, 6.293], [3.325, 8.122, 17.774], [0.441, 8.385, 14.349], [2.798, 0.661, 8.552], [9.445, 6.314, 12.045], [7.7, 0.176, 10.908], [4.501, 9.811, 12.957], [9.176, 7.733, 6.137], [5.084, 4.227, 7.079], [10.095, 8.07, 7.434], [2.203, 3.553, 6.67], [0.196, 9.522, 7.789], [6.27, 3.27, 6.511], [4.989, 9.603, 8.503], [4.534, 9.86, 14.658], [9.394, 0.018, 7.703], [8.716, 1.401, 10.471], [4.618, 3.75, 10.27], [2.123, 1.965, 6.365], [3.534, 5.852, 12.385], [8.581, 9.998, 12.066], [6.116, 3.409, 10.879], [6.756, 10.362, 6.788], [8.835, 9.25, 5.519], [3.095, 9.784, 10.828], [3.428, 7.484, 12.229], [10.26, 2.956, 9.161], [2.582, 0.539, 6.953], [6.294, 7.138, 7.01], [1.247, 1.039, 10.904], [7.734, 7.048, 6.329], [4.165, 5.54, 13.861], [8.67, 4.093, 10.685], [6.416, 2.348, 12.107], [2.966, 8.275, 19.473], [1.932, 5.584, 12.771], [1.309, 0.276, 13.482], [10.331, 5.324, 7.941], [3.593, 2.617, 10.673], [0.628, 5.056, 10.418], [8.768, 2.817, 9.675], [5.134, 2.419, 13.084], [3.7, 4.014, 6.262], [6.076, 8.811, 9.411], [9.258, 3.001, 16.461], [1.174, 7.941, 23.765], [4.671, 1.258, 25.293], [9.923, 1.571, 23.467], [4.67, 4.065, 25.231], [7.74, 1.368, 17.839], [8.174, 2.691, 23.76], [4.522, 1.626, 20.013], [1.157, 2.976, 21.581], [1.171, 1.258, 25.288], [2.931, 4.431, 21.241], [2.242, 3.104, 13.709], [4.675, 9.318, 25.239], [4.674, 7.942, 23.77], [1.087, 10.711, 21.383], [4.534, 10.677, 21.462], [2.924, 10.607, 24.864], [9.865, 10.958, 19.485], [9.925, 10.609, 24.863], [9.596, 0.154, 14.72], [2.923, 1.572, 23.473], [8.174, 6.506, 25.29], [4.668, 6.504, 25.293], [6.427, 9.35, 23.288], [1.049, 1.71, 19.943], [9.923, 6.824, 23.471], [7.514, 3.509, 17.377], [4.607, 8.197, 21.658], [1.172, 6.505, 25.286], [2.923, 6.825, 23.47], [1.17, 4.065, 25.226], [6.422, 6.826, 23.478], [1.173, 5.545, 21.406], [2.916, 4.095, 23.276], [9.92, 5.354, 24.855], [6.323, 11.118, 19.826], [9.923, 9.345, 23.285], [8.282, 5.478, 21.079], [9.951, 4.396, 21.108], [2.919, 5.355, 24.857], [4.672, 2.69, 23.764], [8.113, 2.958, 21.626], [2.82, 3.733, 16.605], [6.424, 10.608, 24.869], [4.792, 2.974, 21.518], [1.172, 2.69, 23.757], [6.431, 9.598, 21.24], [1.176, 9.316, 25.234], [8.172, 4.066, 25.229], [9.918, 4.096, 23.272], [1.224, 6.93, 19.872], [4.752, 6.979, 20.039], [9.861, 9.502, 21.13], [8.151, 8.258, 21.563], [6.421, 4.099, 23.278], [6.423, 1.576, 23.479], [8.175, 9.317, 25.242], [-0.345, 8.211, 19.594], [8.207, 10.736, 21.411], [6.421, 5.356, 24.862], [6.54, 4.433, 21.116], [2.834, 9.623, 21.178], [7.668, 8.274, 17.378], [8.178, 1.259, 25.29], [8.155, 1.658, 19.974], [2.931, 3.125, 19.69], [4.708, 5.495, 21.493], [6.851, 3.291, 19.377], [1.182, 10.238, 16.176], [2.932, 9.348, 23.283], [6.188, 8.446, 19.613], [8.174, 7.944, 23.77], [9.866, 1.4, 12.633], [2.88, 1.087, 17.013], [6.27, 9.982, 17.614], [0.805, 4.998, 15.012], [0.455, 4.22, 17.194], [1.276, 8.168, 21.584], [4.239, 4.338, 18.095], [0.986, 2.027, 17.867], [2.131, 7.048, 14.896], [3.021, 5.748, 19.598], [8.902, 8.044, 13.228], [4.558, 7.026, 17.751], [7.429, 7.049, 14.307], [3.106, 1.326, 12.4], [3.603, 8.594, 15.039], [4.753, 1.994, 18.019], [9.815, 3.007, 19.645], [6.16, 5.698, 19.463], [3.926, 9.592, 17.515], [3.87, 0.857, 14.945], [5.903, 4.214, 16.394], [4.339, 3.479, 14.793], [-0.046, 5.538, 19.167], [8.242, 6.964, 19.183], [8.19, 5.352, 17.452], [1.995, 7.364, 17.238], [9.744, 0.831, 16.971], [6.63, 6.71, 16.161], [5.951, 9.725, 15.392], [2.792, 11.064, 19.573]]}, "notes_on_the_results": {"known_limit": "Where our DFT code holds a lanthanide's 4f shell in the core, it uses pslibrary's PAW files with an added f projector. That projector was set by agreement with VASP, so a repeat in VASP isn't wholly independent. "}, "run_times": ["melt and quench of 2 cells with the learned potential PET-MAD, 64 runs (174 atoms): 2,109 to 6,602 s each on 4 vCPUs (AMD EPYC, Intel Xeon).", "r²SCAN relaxation in our DFT code, 126 runs (174 atoms): 210 to 1,578 s each on 16 vCPUs (AMD EPYC, Intel Xeon).", "HSE06 single point in our DFT code, 4 runs (174 atoms): 785 to 1,140 s each on 16 vCPUs (AMD EPYC, Intel Xeon)."]}